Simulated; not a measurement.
{"step": "Al(N(CH3)2)(dmap)* → Al(N(CH3)2)* + dmap*", "abbreviations": {"dmap": "1-dimethylamino-2-propoxide, C5H12NO"}, "face": "θ-CuAl₂(001)", "about": "Part of a network of reactions for the thermal atomic layer deposition of CuAl2 on itself. The slab was cut from the crystal at rev-vdW-DF2's lattice (a = 6.044, c = 4.870 Å), and is 7.1 Å thick, with its lowest 55% of atoms held and Al outermost. In rev-vdW-DF2 it had the lowest surface energy of 29 endings of 9 low-index faces that aren't polar, each in its smallest cell, at chemical potentials midway between those of the film's equilibria with its two neighbouring solids. In rev-vdW-DF2's tests of this slab with Cl, CO and an adatom, a finer k-mesh than the energies' moved an energy of adsorption by up to 0.07 eV (5.8%), a wider cell (where the site was the same) by 0.02 eV (1.8%), and more held layers by 0.10 eV (8.0%), where the percentages are of those energies' mean size. The film is taken to be this form of the crystal, though it may grow in another, or be amorphous.", "method": "Plane-wave PAW DFT in our DFT code. rev-vdW-DF2 made the structures and vibrations, from starts that learned potentials proposed, and r²SCAN+rVV10, optB88-vdW and RPBE are single points on those structures. optB88-vdW is close kin to rev-vdW-DF2, so their agreement shows little, and RPBE has no dispersion, so it binds large fragments too weakly. A star marks what is adsorbed. Each fragment is alone in its cell on a clean face, where a film that grows is crowded and rough. Energies are electronic, with no zero-point energy unless they say so. The slab is Al80Cu30, with its lowest 60 atoms held, in a cell of 1.83 nm² by 25 Å, with a dipole correction. Its k-mesh is 2×2 shifted for structures and 3×3 for energies, which are extrapolated from a Gaussian smearing of 0.2 eV. Each energy had a search for lower electronic states. rev-vdW-DF2's also tested for a magnet, and the other methods have spin only where it found one. Wavenumbers are with the slab held still, so by the reduced mass the stretch of a bond to one of its atoms is too low, by up to about half where that atom is much the lighter. Reactants and products are each at their lowest found, and apart, from runs that aren't among those timed here. Atoms count as bonded within 1.22 times the sum of their covalent radii plus 0.1 Å, and hollows of different stacking aren't told apart.", "search": "The learned potential PET-MAD began 32 scans, and refined the lowest. Another learned potential climbed from 32 copies of the lowest tops. DFT tried 3 of the lowest paths, and a lower one may exist. Moves between sites and conformers are taken to be faster than the step. One calculator jumped between all these structures, which is the likely cause of any warning on its trajectory's energy.", "known_errors": ["Against 15 barriers of small molecules on Ru, Rh, Ir and NiAl, derived from measurements (three are those of functionals that match molecular beams, one of them RPBE), the mean absolute error was 0.41 eV (46% of the mean size) in rev-vdW-DF2, 0.50 (55%) in r²SCAN+rVV10, 0.35 (39%) in optB88-vdW and 0.16 (18%) in RPBE. On average rev-vdW-DF2 put the 7 from the gas 0.56 eV (77%) too low, the 5 splittings on the surface 0.29 eV (31%) too low and the 3 recombinations 0.28 eV (22%) too high. In rev-vdW-DF2, 29 differences between them of over 0.2 eV (0.87 on average) were 58% off, and 86% had the right sign. So rev-vdW-DF2 missed our pass mark (0.2 eV and 25%, with differences under 50% off and 85% right in sign). RPBE met it. Trends between faces are barely tested. No measured case had a halogen, a precursor or a large ligand, or was on Mo or a silicide.", "In all 26 whole reactions that were checked against tabulated enthalpies (of metal halides, carbonyls and RuO₄), all four methods put the way from the gaseous precursor to the film too far uphill, by a mean 1.6 to 1.9 eV a molecule (47% to 57% of the mean size). Their spread doesn't show this error, and how it's shared among the steps is unknown.", "A random 162 steps were searched again on PET-MAD alone, about three times as hard and from another seed. In rev-vdW-DF2 its top was over 0.1 eV lower (about 14% of a typical barrier) in 24, and that much higher in 11. Only 10 of the lower ones were converged saddles that lead to the products, and those were at most 0.5 eV lower.", "As a test of the program alone, VASP made r²SCAN+rVV10 single points on the same structures for 1099 steps of smaller fragments without spin. Its barriers differed from our DFT code's by a mean 0.004 eV (0.6% of their mean size), and by at most 0.03."], "outcome": "The top is a saddle that was converged on DFT's forces, with a negative curvature along its mode. DFT relaxations from its two sides gave the structures before and after it. Those could stop at 0.05 eV/Å, so either may be a shelf and no true minimum.", "top_above_the_reactants_eV": {"rev-vdW-DF2": 1.46, "r²SCAN+rVV10": 1.72, "optB88-vdW": 1.44, "RPBE": 1.48, "range": "0.28 eV, 18% of their mean size (0.28 eV without RPBE)"}, "reaction_energy_eV": {"rev-vdW-DF2": 0.08, "r²SCAN+rVV10": -0.02, "optB88-vdW": 0.11, "RPBE": 0.07, "range": "0.13 eV, of values near zero (0.13 eV without RPBE)", "signs": "too near zero to tell"}, "rates": {"about": "By transition-state theory, at kT/h over the highest in free energy of the top and the two sides, with no tunnelling, diffusion or count of equivalent paths. Where two fragments meet, a constant is per site, and is to be multiplied by both coverages. The adsorbate's atoms vibrate harmonically on a rigid slab, with imaginary modes and those under 50 cm⁻¹ raised to that, which understates the entropy of what is loosely bound.", "°C": [200, 300, 400], "forward": {"rev-vdW-DF2_zero_point_change_to_the_top_eV": -0.06, "rev-vdW-DF2_prefactor_over_the_top_at_300_°C_per_s": "1.1e+13", "log10_rate_constant_per_s": {"rev-vdW-DF2": [-2.0, 0.7, 2.6], "r²SCAN+rVV10": [-4.7, -1.5, 0.7], "optB88-vdW": [-1.7, 0.9, 2.7], "RPBE": [-2.2, 0.5, 2.4], "range": [3.0, 2.4, 2.0], "range_without_RPBE": [3.0, 2.4, 2.0]}}, "backward": {"rev-vdW-DF2_zero_point_change_to_the_top_eV": -0.03, "rev-vdW-DF2_prefactor_over_the_top_at_300_°C_per_s": "3.5e+12", "log10_rate_constant_per_s": {"rev-vdW-DF2": [-1.8, 0.7, 2.5], "r²SCAN+rVV10": [-5.6, -2.4, -0.2], "optB88-vdW": [-1.3, 1.1, 2.8], "RPBE": [-2.2, 0.4, 2.2], "range": [4.3, 3.5, 3.0], "range_without_RPBE": [4.3, 3.5, 3.0]}}}, "in_rev-vdW-DF2": {"apart": {"Al(N(CH3)2)(dmap)*": "Al to 4 Al and 1 Cu; O to 1 Al; N to 1 Al", "Al(N(CH3)2)*": "Al to 4 Al and 1 Cu; N to 1 Al", "dmap*": "O to 2 Al; N to 1 Al"}, "along_the_path": {"before": {"eV_against_the_top_on_the_structures_mesh": -1.45, "parting_Al1–O8_Å": 1.89, "bonded": "Al to 4 Al and 1 Cu; O to 1 Al; N to 1 Al"}, "top": {"eV_against_the_top_on_the_structures_mesh": 0.0, "parting_Al1–O8_Å": 2.92, "bonded": "Al to 3 Al; O to 1 Al; N to 1 Al (×2)"}, "after": {"eV_against_the_top_on_the_structures_mesh": -0.23, "parting_Al1–O8_Å": 4.66, "bonded": "Al to 3 Al; O to 1 Al; N to 1 Al (×2)"}}, "at_the_top": {"bonds_to_the_slab_Å": {"Al1–Al(s)": [2.61, 2.63, 3.07], "O8–Al(s)": [1.81], "N12–Al(s)": [2.37], "N25–Al(s)": [2.04]}, "own_bonds_Å": {"C2–C6": 1.53, "C6–O8": 1.41, "C6–C9": 1.52, "C9–N12": 1.49, "N12–C13": 1.48, "N12–C17": 1.48, "Al1–N25": 2.01, "C21–N25": 1.48, "N25–C26": 1.48}, "bader_charge_e": -1.3, "bader_charges_e": {"Al1": 0.61, "C2": 0.02, "C6": 0.54, "O8": -1.37, "C9": 0.29, "N12": -1.06, "C13": 0.28, "C17": 0.28, "C21": 0.28, "N25": -1.52, "C26": 0.3}, "work_function_eV": {"clean": 4.06, "with_it": 3.23}, "largest_move_of_a_slab_atom_Å": 0.59, "wavenumbers_cm-1": "87i 67 68 85 100 100 128 144 149 161 169 198 202 220 232 251 265 270 285 288 309 326 339 402 415 441 472 497 512 562 817 868 882 896 942 982 997 1016 1055 1073 1075 1078 1090 1111 1126 1151 1167 1198 1216 1264 1284 1311 1346 1356 1375 1378 1402 1404 1416 1417 1424 1429 1430 1433 1438 1443 1444 1448 1453 2784 2877 2883 2886 2893 2899 2927 2935 2936 2937 2971 2973 2977 3008 3012 3015 3015 3080", "structure_Å": "Al1 0.00 0.00 1.94; C2 -1.87 -3.78 4.02; H3 -1.06 -3.31 4.60; H4 -2.66 -4.10 4.72; H5 -1.47 -4.68 3.53; C6 -2.44 -2.82 2.98; H7 -3.33 -3.31 2.51; O8 -1.50 -2.50 1.97; C9 -2.86 -1.50 3.61; H10 -3.38 -1.66 4.57; H11 -1.94 -0.92 3.81; N12 -3.74 -0.67 2.73; C13 -5.13 -1.14 2.90; H14 -5.23 -2.18 2.57; H15 -5.44 -1.06 3.96; H16 -5.80 -0.51 2.29; C17 -3.68 0.73 3.20; H18 -2.67 1.13 3.05; H19 -3.94 0.79 4.28; H20 -4.40 1.34 2.63; C21 2.65 -0.56 2.90; H22 3.57 -1.15 2.78; H23 2.48 -0.38 3.98; H24 2.79 0.42 2.41; N25 1.50 -1.29 2.32; C26 1.36 -2.54 3.10; H27 2.30 -3.12 3.04; H28 1.16 -2.31 4.16; H29 0.54 -3.14 2.71; Al(s) 1.48 -1.37 0.29; Al(s) -1.21 1.40 0.07; Al(s) 1.92 1.32 -0.06; Al(s) -1.11 -3.17 0.34; Al(s) -3.26 -0.87 0.42"}}, "notes": ["Whatever has over nine atoms other than H is in a wider cell than the rest. Each energy is taken against its own cell's clean slab."], "run_times": ["a search for a fragment's poses with the learned potential PET-MAD (139 atoms): 784 s on 16 vCPUs (AMD EPYC).", "a search for a step's saddles with the learned potential PET-MAD (139 atoms): 1,832 s on 16 vCPUs (Intel Xeon).", "rev-vdW-DF2 search for a saddle and its ends in our DFT code, with the learned potential PET-MAD choosing the steps, 2 runs (139 atoms): 689 to 1,353 s each on 16 vCPUs (AMD EPYC).", "rev-vdW-DF2 relaxation of a slab in our DFT code (110 atoms): 31 s on 16 vCPUs (AMD EPYC).", "rev-vdW-DF2 single point on a slab in our DFT code, with a search for lower electronic states, 3 runs (110 to 139 atoms): 31 to 272 s each on 16 vCPUs (AMD EPYC, Intel Xeon).", "r²SCAN+rVV10 single point on a slab in our DFT code, with a search for lower electronic states, 2 runs (110 to 139 atoms): 165 to 335 s each on 16 vCPUs (AMD EPYC, Intel Xeon).", "optB88-vdW single point on a slab in our DFT code, with a search for lower electronic states, 2 runs (110 to 139 atoms): 66 to 72 s each on 16 vCPUs (AMD EPYC).", "RPBE single point on a slab in our DFT code, with a search for lower electronic states, 2 runs (110 to 139 atoms): 41 to 114 s each on 16 vCPUs (AMD EPYC).", "searches for saddles and their ends with a learned potential, and not DFT (139 atoms): 32 s on one shared H100.", "rev-vdW-DF2 force constants of an adsorbate by finite differences in our DFT code, 5 runs (139 atoms): 850 to 1,467 s each on 16 vCPUs (AMD EPYC, Intel Xeon)."]}